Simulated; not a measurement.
{"formula": "YbAu2", "space_group": "I4/mmm", "property": "magnetic moments under pressure", "method": {"name": "r²SCAN, from cells of slightly less and more volume with the shape and atoms relaxed, at 0 K", "program": "dft", "known_error": "In our tests of r²SCAN on three strongly magnetic metals, the net moment's fall with pressure was within 12% of the measured one in two of them, but three times too small in YFe₂, and in 29 crystals whose d ln m/d ln V was 1 or more, another meta-GGA found no magnetic order in half, and typically differed by a factor of two in the rest."}, "notes": ["The values leave out spin–orbit coupling.", "The remaining notes are on the crystal's structure and ground state.", "r²SCAN binds trivalent Yb too weakly, by about 0.6 eV for each Yb atom beyond its usual error, and divalent YbCl₂ by 0.4, in our tests against measurement. It also puts Yb's filled 4f levels too high, which narrows the gap of a compound of divalent Yb or closes it."], "caution": "The crystal's structure or ground state is in some doubt; see the notes after the results.", "values": {"log_moment_slope_with_log_volume": -1.54, "hydrostatic_bulk_modulus_GPa": 85.8}, "structure": {"cell": {"a": 3.718, "c": 9.036}, "sites": [["Yb", "2a", 0, 0, 0], ["Au", "4e", 0, 0, 0.3342]], "relaxed_in": "r²SCAN", "starting_structure": "a measured one from the Crystallography Open Database"}, "ground_state": {"method": "r²SCAN", "program": "dft", "energy_above_hull_meV_per_atom": 0, "magnetic_order": "antiferromagnetic"}, "notes_on_the_results": {"notes": ["With 2% less and more volume (steps of 0.02 in ln V), and the shape and atoms relaxed, in the same magnetic order, the pressure changes by +1.82 and −1.62 GPa, which is a bulk modulus of 85.8 GPa. Each 1% of volume changes a by 0.40% and c by 0.19%.", "The integral of the spin density's size, which is 0.12 μB per atom, changes by +3.01% when squeezed and by −3.13% when stretched, so d ln m/d ln V is −1.54.", "The remaining notes are on the crystal's structure and ground state.", "Its volume ends 7% larger than in the measured structure from which it began, which is beyond the usual error.", "DFT often gives a metal weak moments that the real one lacks, so this one's may not be real.", "Spin–orbit coupling takes the ground state's density of states at the Fermi level from 1.49 to 1.94 per eV per atom. So large a change may come from a sharp peak, and is then unreliable.", "Spin–orbit coupling takes the ground state's largest spin moment from 0.35 to 0.24 μB."]}, "run_times": {"this_property": ["r²SCAN relaxation in a fixed cell, 7 runs (6 atoms, 735 k-points, spin-polarised): from 56 s (1 step) to 9.7 min (3 steps) on 16 vCPUs (AMD EPYC), summing to 20 min."]}}